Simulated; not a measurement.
{"formula": "NiAuF", "space_group": "Pmn2_1", "property": "magnetic ordering temperature, exchange couplings and magnons", "method": {"name": "r²SCAN linear response, with a classical Monte Carlo", "program": "The DFT code and UppASD 6.0.2"}, "notes": ["The spins are turned slightly, with all the electrons free to relax, and the energy is mapped on E = −Σ J e·e over pairs of unit vectors, so a positive J favours parallel spins.", "The Curie–Weiss temperature is much rougher than an ordering temperature, and can have the wrong sign where couplings compete.", "A coupling's neighbours are the number of such pairs that an atom of its first site has, on average.", "The values leave out spin–orbit coupling.", "The remaining notes are on the crystal's structure and ground state.", "Without a U, r²SCAN can turn an insulating oxide or halide with moments into a metal.", "r²SCAN can give a metal moments that are too large, or that the real one lacks, and can choose the wrong order."], "caution": "Some of these results are doubtful; see the notes after them.", "values": {"neel_temperature_K": 276, "mean_field_temperature_K": 429, "curie_weiss_temperature_K": 54, "model_keeps_the_order": true, "magnon_bandwidth_meV": 238, "fastest_magnon_speed_km_per_s": 34, "mean_spins_with_what_they_induce_μB": {"Ni": 1.51}, "chief_couplings": [{"pair": "Ni–Ni", "distance_Å": 2.85, "neighbours": 2, "spins": "parallel", "J_meV": 31.8}, {"pair": "Ni–Ni", "distance_Å": 3.66, "neighbours": 4, "spins": "opposed", "J_meV": -2.9}, {"pair": "Ni–Ni", "distance_Å": 4.95, "neighbours": 4, "spins": "opposed", "J_meV": -9.9}, {"pair": "Ni–Ni", "distance_Å": 5.41, "neighbours": 4, "spins": "parallel", "J_meV": 1.2}, {"pair": "Ni–Ni", "distance_Å": 5.44, "neighbours": 4, "spins": "opposed", "J_meV": -0.7}, {"pair": "Ni–Ni", "distance_Å": 8.55, "neighbours": 2, "spins": "parallel", "J_meV": -2.8}, {"pair": "Ni–Ni", "distance_Å": 8.55, "neighbours": 4, "spins": "opposed", "J_meV": 2.2}, {"pair": "Ni–Ni", "distance_Å": 8.55, "neighbours": 8, "spins": "parallel", "J_meV": 0.2}]}, "structure": {"cell": {"a": 2.846, "b": 6.611, "c": 4.603}, "sites": [["Ni", "2a", 0, 0.1862, 0], ["Au", "2a", 0, 0.5701, 0.1838], ["F", "2a", 0, 0.9452, 0.7409]], "relaxed_in": "r²SCAN", "starting_structure": "a calculated one from the Alexandria database"}, "ground_state": {"method": "r²SCAN", "program": "dft", "energy_above_hull_meV_per_atom": 266, "magnetic_order": "antiferromagnetic"}, "notes_on_the_results": {"notes": ["An oxide or a halide without a gap is often a false metal, whose couplings can be far from the real crystal's.", "In this calculation it is a metal.", "All of one atom's couplings add up to: Ni +111 meV. In such a sum each counts as positive where it favours this order. The model fades them out between 12 and 24 Å, and each sum is of the faded ones, though the chief couplings are given whole. In the model, parallel spins lie 49 meV per spin above this order, with the structure held.", "In the model this order is stable against every small turn, so no spiral, canting or other order lies lower.", "The magnons are from linear spin-wave theory without anisotropy. The long waves' speed in the slowest direction couldn't be settled. The higher magnons would be broadened by the electrons' spin flips.", "The response is on a k-mesh of 1,224 points, with a smearing of 0.1 eV.", "A metal's distant couplings converge slowly. In our test on 142 metals of up to 16 atoms, by the force theorem, a k-mesh 1.5 times as fine, with the couplings faded out by 36 Å, changed the mean-field temperature by a median 1%. It changed those stiffnesses and magnon speeds that we would give as values by a median 3%, and one in ten by over 14%, and it reversed the order's stability against small turns in 9 of the metals."]}, "run_times": {"this_property": ["r²SCAN single point (6 atoms, 168 k-points, spin-polarised, light settings): 15 s on 4 vCPUs (AMD EPYC).", "r²SCAN single point with exchange couplings (6 atoms, 1,224 k-points, spin-polarised): 16 min on 8 vCPUs (Intel Xeon).", "UppASD, classical Heisenberg Monte Carlo temperature scan with the model's ground state and spin waves (2 spins and 1,320 couplings per cell, supercells of some thousands of spins): 6.5 min on 2 vCPUs (AMD EPYC).", "Together these used 2.4 vCPU-hours."]}}